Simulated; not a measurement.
{"formula": "MgCrP2O7", "space_group": "C2", "property": "surface energy and band edges", "of": {"face": "(1 1 -1)", "terminations": ["O, with PO at 1.40 Å beneath it as cut", "O, with O at 0.80 Å and P at 1.12 Å beneath it as cut"]}, "method": {"name": "r²SCAN+U (U = 1 eV on Cr) on a slab", "program": "dft"}, "notes": ["The cut isn't flat, but goes round some atoms.", "The cut breaks 9.2 Mg–O (1.99 to 2.22 Å) and 3.1 Cr–O (2.08 Å) bonds per nm², besides 6.1 Cr–O (2.62 Å) contacts, for the two new faces together.", "The slab's two sides differ, so its energy and stress are their means, and any pair of numbers is in the order of the terminations.", "With a U, the d or f electrons at a face may have several states, and no other was sought.", "The slab is bare and stoichiometric. A learned potential (PET-OMat) chose its cut.", "The remaining notes are on the crystal's structure and ground state.", "In our tests on oxides, the gap in r²SCAN with a U missed measured ones by 0.5 eV on average, and was about as often too wide as too narrow.", "r²SCAN+U can choose the wrong magnetic order, or give one to a crystal that really has none."], "caution": "Some of these results are doubtful; see the notes after them.", "structure": {"cell": {"a": 6.637, "b": 8.337, "c": 4.529, "beta": 105.02}, "sites": [["Mg", "2a", 0, 0, 0], ["Cr", "2a", 0, 0.3773, 0], ["P", "4c", 0.208, 0.677, 0.4098], ["O", "2b", 0, 0.6277, 0.5], ["O", "4c", 0.1268, 0.1865, 0.284], ["O", "4c", 0.1859, 0.8339, 0.2429], ["O", "4c", 0.2372, 0.5343, 0.2115]], "relaxed_in": "r²SCAN+U (U = 1 eV on Cr)", "starting_structure": "a calculated one from the Materials Project", "slab": {"atoms": 110, "thickness_A": 18.6, "surface_cell": {"a": 6.41, "b": 10.66, "gamma": 72.5}}}, "values": {"mean_surface_energy_J_per_m2": null, "ionisation_energy_eV": null, "electron_affinity_eV": null}, "ground_state": {"method": "r²SCAN+U", "program": "dft", "energy_above_hull_meV_per_atom": 25, "magnetic_order": "antiferromagnetic", "kind_of_order_is_decided_in_this_method": false}, "notes_on_the_results": {"notes": ["As cut, the slab has an electric field inside, from a polar cut or from charge that passes between its sides, and it wasn't relaxed. Another termination of this face needn't have one. Such a field tilts a slab's levels, and makes its energy depend on its thickness. So its figures are unreliable, and none is given as a value.", "The remaining notes are on the crystal's structure and ground state.", "Another structure of this formula, one from the Materials Project in space group P-1, lies 14 meV per atom below the crystal.", "The magnetic order is undecided, since the lowest states are too close to rank with confidence."], "on_the_method": {"known_error": "None applies, since it gives no value."}}, "run_times": {"this_property": ["The learned potential PET-OMat, first guess at the structure, which DFT may not use (22 atoms): 10 s on 4 vCPUs (Intel Xeon).", "The learned potential PET-OMat, screening and relaxations of candidate slabs, 6 runs: from 2.4 min (at most 96 atoms, 1 face) to 7.6 min (at most 96 atoms, 9 faces) on 16 vCPUs, summing to 28 min.", "r²SCAN+U single point, 26 runs (spin-polarised): from 12 s (22 atoms, 4×4×4 k-mesh) to 23 min (132 atoms, 45 k-points, cell with vacuum) on 16 vCPUs, summing to 98 min.", "r²SCAN+U relaxation in a fixed cell, 6 runs (spin-polarised): from 51 s (22 atoms, 72 k-points, 7 steps) to 6.6 min (110 atoms, 12 k-points, cell with vacuum, 7 steps) on 16 vCPUs (AMD EPYC), summing to 18 min.", "r²SCAN+U single point with band energies (110 atoms, 20 k-points, bands at 17 k-points, spin-polarised, cell with vacuum): 5.9 min on 16 vCPUs (AMD EPYC).", "r²SCAN+U single point with band energies (22 atoms, 36 k-points, bands at 1 k-point, spin-polarised): 17 s on 4 vCPUs (AMD EPYC).", "HSE06 single point with band energies (22 atoms, 36 k-points, bands at 2 k-points, spin-polarised): 44 s on 16 vCPUs (AMD EPYC).", "HSE06 single point, unfinished (66 atoms, 6 k-points, spin-polarised, cell with vacuum): 13 h on 16 vCPUs (AMD EPYC).", "Together these used 240 vCPU-hours.", "These runs were for 6 cuts of its faces together."]}}